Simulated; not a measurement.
{"formula": "MoN", "space_group": "P6_3/mmc", "property": "phonon spectrum", "method": {"name": "harmonic phonons by finite displacements in r²SCAN", "program": "Our DFT code for the forces and phonopy 4.13 for the interpolation, with our own scripts for the force constants and sums", "known_error": "In our tests of r²SCAN, 11 of 136 crystals with a measured structure had an imaginary mode, and in 7 crystals whose lowest mode was at 20i to 73i cm⁻¹, VASP's lay within 9 cm⁻¹ of it."}, "notes": ["The force constants are from frozen waves at 8 distinct wavevectors, on a superlattice that is at least 11 Å across.", "The electrons are smeared by 0.15 eV, which weakens any anomaly that comes from the Fermi surface.", "The zone's boundary is listed only where a wave doubles the cell.", "In a metal an imaginary mode can depend on the functional: in our test on a compound without moments, one of about 70i cm⁻¹ in r²SCAN was a real 75 in PBEsol.", "The k-points can move a metal's low modes far: in our tests a denser mesh raised one by half in one metal, and made a large imaginary one real in another.", "The dispersion's lines are in the reciprocal axes of the conventional cell, and run from Γ up to the wave that doubles the primitive cell. A point with * is interpolated, which is least sure for the lowest branches, and can make a real mode imaginary.", "A negative frequency is an imaginary one.", "The remaining notes are on the crystal's structure and ground state.", "A measured crystal that otherwise matches it is reported with a distortion to a lower symmetry, which the calculated one lacks."], "caution": "Some of these results are doubtful; see the notes after them.", "structure": {"cell": {"a": 2.847, "c": 5.673}, "sites": [["Mo", "2a", 0, 0, 0], ["N", "2c", "1/3", "2/3", 0.25]], "relaxed_in": "r²SCAN", "starting_structure": "a calculated one from the Materials Project"}, "values": {"has_imaginary_modes": true, "most_imaginary_frequency_cm-1": -225, "most_imaginary_at": "M", "highest_frequency_cm-1": 610, "optical_frequencies_at_gamma_cm-1": [151, 151, 324, 382, 470, 470, 523, 523, 610], "frequencies_at_zone_boundary_cm-1": {"M": [-225, -127, -118, -110, 151, 250, 389, 455, 518, 530, 584, 593], "L": [-111, -111, -30, -30, 241, 241, 496, 496, 518, 518, 554, 554], "A": [140, 140, 140, 140, 237, 237, 494, 494, 494, 494, 532, 532]}, "dispersion_cm-1": {"(ζ, 0, 0)": {"ζ = 0": [0, 0, 0, 151, 151, 324, 382, 470, 470, 523, 523, 610], "ζ = 1/8*": [86, 97, 157, 175, 190, 314, 404, 474, 493, 523, 529, 587], "ζ = 1/4": [127, 131, 176, 197, 213, 290, 441, 474, 521, 529, 546, 548], "ζ = 3/8*": [-111, 40, 70, 111, 147, 263, 409, 463, 518, 534, 574, 574], "ζ = 1/2": [-225, -127, -118, -110, 151, 250, 389, 455, 518, 530, 584, 593]}, "(ζ, ζ, 0)": {"ζ = 0": [0, 0, 0, 151, 151, 324, 382, 470, 470, 523, 523, 610], "ζ = 1/6*": [136, 151, 184, 187, 205, 281, 482, 488, 512, 519, 521, 563], "ζ = 1/4": [-129, 109, 147, 175, 211, 259, 473, 488, 525, 527, 540, 585], "ζ = 1/3*": [-37, -37, 179, 185, 185, 256, 476, 504, 504, 562, 562, 565], "ζ = 1/2": [-225, -127, -118, -110, 151, 250, 389, 455, 518, 530, 584, 593]}, "(0, 0, ζ)": {"ζ = 0": [0, 0, 0, 151, 151, 324, 382, 470, 470, 523, 523, 610], "ζ = 1/8*": [44, 44, 68, 152, 152, 319, 398, 472, 472, 521, 521, 606], "ζ = 1/4*": [85, 85, 132, 153, 153, 302, 437, 477, 477, 514, 514, 592], "ζ = 3/8*": [117, 117, 151, 151, 189, 275, 484, 484, 486, 504, 504, 568], "ζ = 1/2": [140, 140, 140, 140, 237, 237, 494, 494, 494, 494, 532, 532]}}, "density_of_states": {"bin_width_cm-1": 40, "percent_of_modes": [1, 2, 4, 8, 11, 6, 7, 2, 0, 0, 3, 10, 13, 12, 12, 0], "percent_imaginary": 8.3}, "mean_frequency_cm-1": null, "zero_point_energy_meV_per_atom": null, "vibrational_entropy_J_per_K_mol_atoms": null, "isochoric_heat_capacity_J_per_K_mol_atoms": null}, "ground_state": {"method": "r²SCAN", "program": "our DFT code", "energy_above_hull_meV_per_atom": 60, "magnetic_order": "none"}, "notes_on_the_results": {"notes": ["The imaginary modes weren't calculated again with more k-points, although too few can make one where the bands are steep.", "There are imaginary modes at 4 of the 8 wavevectors that were calculated. The lowest calculated mode is 225i cm⁻¹ at M. It has 86% of its kinetic energy on Mo and 14% on N, and moves the atoms mostly perpendicular to c. So the crystal, as calculated, would distort at 0 K, unless zero-point motion prevents it. Heat can make such a structure stable, which harmonic phonons can't show.", "The sums over the modes don't count as values, since they need every mode to be real. With every imaginary mode, which is 8.3% of all, taken as a real one of the same size, the sums over the zone give a mean frequency of 342 cm⁻¹, a zero-point energy of 63.7 meV per atom, and at 298 K an entropy of 20.7 and a heat capacity of 19.3 J/(K·mol of atoms). The lowest gap in the spectrum runs from 324 to 382 cm⁻¹.", "The remaining notes are on the crystal's structure and ground state.", "Another structure of this formula, a measured one (COD 1532798) in space group P6_3mc, lies 27 meV per atom below the crystal."]}, "run_times": {"this_property": ["Our DFT code, r²SCAN single point (4 atoms, 4,000 k-points): 8 s on 4 vCPUs (AMD EPYC).", "Our DFT code, r²SCAN single point, 18 runs: from 12 s (4 atoms, 4,000 k-points) to 65 s (16 atoms, 1,000 k-points) on 16 vCPUs, summing to 11 min.", "phonopy, phonon spectrum and thermal properties from given force constants (4 atoms): 2 s on 4 vCPUs (AMD EPYC).", "phonopy, phonon density of states from given force constants (4 atoms): 2 s on 4 vCPUs (AMD EPYC).", "phonopy, phonon dispersion from given force constants (4 atoms): 1 s on 4 vCPUs (AMD EPYC).", "Together these used 2.9 vCPU-hours."]}}